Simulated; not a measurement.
{"title": "BH₃(g) → BH₂* + H*, at the two atoms of one dimer (bare Si and bare P) on Si(001)-2×1", "sort": "dissociative adsorption", "process": "epitaxy on Si from the vapour, or its doping, pretreatment or contamination", "equation": "BH₃(g) → BH₂* + H*", "surface": "Si(001)-2×1: rows of dimers, eight to a cell. It is clean. The site is the two atoms of one dimer (Si and P), which are bare. In the equation, * marks a group on the surface.", "molecules": ["borane"], "series": [{"series": "dissociative adsorption, as the site's atoms change (reaction: BH₃(g) → BH₂* + H*; crystal: Si; face: (001)-2×1; cover of the other sites: none; site: the two atoms of one dimer)", "what_changes": "the site's atoms", "here": "at the two atoms of one dimer (bare Si and bare P)"}, {"series": "dissociative adsorption, as the reaction changes (crystal: Si; face: (001)-2×1; cover of the other sites: none; at the two atoms of one dimer (bare Si and bare P))", "what_changes": "the reaction", "here": "BH₃(g) → BH₂* + H*"}], "method": {"slab": "The slab has 7 atomic layers, and was built at the bulk's r²SCAN+rVV10 lattice constants. Its lowest two layers are held, as is the underside's ending of H. The top's reconstruction and cover were chosen, and weren't tested against others. For this record DFT relaxed all but the 64 held atoms of the slab's 144 (Si₁₁₁PH₃₂), in a periodic cell of 15.37 by 15.37 Å at 90° (2.36 nm²) that is 25 Å high.", "dft": "Plane-wave PAW DFT in our DFT code, with a cutoff of 510 eV (around which the plane waves fade out), the single k-point (0.25, 0.25), Gaussian smearing of 0.02 eV and a dipole correction. Each gas is one molecule in a box, at the same cutoff. Structures were converged on r²SCAN+rVV10's own forces, to 0.03 eV/Å unless a doubt says otherwise, by our optimiser, in which a learned potential only chooses the next point. Each energy is then a single point with a search for lower electronic states, magnetic ones included. The values in HSE06-D3(BJ), rev-vdW-DF2 and RPBE are such single points on r²SCAN+rVV10's structures, and not those methods' own minima or saddles. RPBE has no dispersion term, so can put a state that dispersion binds, as it does a large adsorbed molecule, far too high.", "search": "Paths were searched with the potential PET-MAD (PET-MAD-S 1.6, learned from r²SCAN without spin), with D3(BJ) added. From 2 choices of reacting atoms it relaxed 317 poses with the bonds half made, tried to climb from 43 of them to saddles, and drove the bonds from 30 other starts, and found 40 paths, repeats included. The choices were of these sorts: BH₂ goes to the Si atom and H to the P atom; BH₂ goes to the P atom and H to the Si atom. Some of those tries were on this slab with its other bare atoms of group IV capped by H, since the potential can let them catch the fragments. A saddle from there was only a first guess on the bare slab. 3 of the lowest paths were then tried in DFT. The record gives one that runs downhill from the gas if there is one, and otherwise the lowest, preferring those without side reactions. Each saddle has a negative curvature in DFT, and was followed down on both sides. A lower path, or another reaction altogether, may exist. Any barrier between the gas and the path's start wasn't searched for in DFT.", "zero_point_terms": "They are harmonic, from the vibrations of 10 atoms at and around the reacting bonds, with all the others held. Each is for r²SCAN+rVV10's own states, and needn't suit a method whose value is between others.", "warnings": "The optimiser's points go through the program's interface for dynamics, which can warn of a trajectory's energy whenever the search jumps to an unrelated structure. A real change of electronic state at a given structure shows against its single point, and is then listed as a doubt."}, "known_errors": ["This sort of step missed our check against measurements. Against 3 measured activation energies of hydrides' and HCl's sticking on Si(001) and Ge(001), with zero-point terms added and the lowest of our mechanisms for each, r²SCAN+rVV10 was off by 0.33 eV on average (98% of their mean size), and too low in each. On the same structures the error was 0.26 eV (77%) in HSE06-D3(BJ), 0.21 eV (62%) in rev-vdW-DF2, 0.19 eV (57%) in RPBE. An apparent activation energy of sticking is only a rough measure of the saddle's energy from the gas.", "In 94 random steps of this kind, a second search with two to four times the tries found a path more than 0.1 eV lower, or one with no barrier, in 6, where barriers averaged 1.0 eV. Six slower ones hadn't ended, and neither search can find a mechanism that wasn't among its routes.", "On our structures, mostly of non-metals, VASP's single points repeated 133 of r²SCAN+rVV10's barriers to 0.008 eV on average (1% of their mean size), and 159 reaction energies to 0.012 eV (1%). A finer k-mesh moved such values by under 0.01 eV on average (under 1%), and by 0.17 eV at most.", "Energies are electronic ones, extrapolated to no smearing, with no zero-point, thermal or entropy terms and no spin–orbit coupling. They hold for this slab and coverage, and the slab's size wasn't varied for this case."], "doubts": ["Some of these results are doubtful; see the notes after them."], "reacting_bonds": {"site_and_mechanism": "BH₂ goes to the Si atom and H to the P atom", "bonds_to_form": ["B145–Si11", "H146–P12"], "bonds_to_break": ["B145–H146"]}, "outcome": "One saddle was found on the path.", "values": [{"quantity": "barrier"}, {"quantity": "saddle's energy from the gas"}, {"quantity": "reverse barrier"}, {"quantity": "adsorption energy", "definition": "The energy of the path's start less that of the reactants apart. It's negative where the gas binds, before it reacts. Only places near the reacting sites were searched.", "eV": {"r²SCAN+rVV10": -1.7, "HSE06-D3(BJ)": -1.73, "rev-vdW-DF2": -1.61, "RPBE": -1.23}, "agreement": "The slab's 3 methods with dispersion agree on the sign, and span 0.12 eV, or 7% of r²SCAN+rVV10's value. RPBE, without dispersion, has the same sign as r²SCAN+rVV10.", "zero_point_term_to_add_eV": {"r²SCAN+rVV10": 0.11}}, {"quantity": "reaction energy", "definition": "The energy of the path's end less that of the reactants apart. It's negative where the step releases energy. The product is the minimum in which this path ends, and may not be the lowest.", "eV": {"r²SCAN+rVV10": -1.16, "HSE06-D3(BJ)": -1.17, "rev-vdW-DF2": -1.11, "RPBE": -0.74}, "agreement": "The slab's 3 methods with dispersion agree on the sign, and span 0.06 eV, or 5% of r²SCAN+rVV10's value. RPBE, without dispersion, has the same sign as r²SCAN+rVV10.", "zero_point_term_to_add_eV": {"r²SCAN+rVV10": 0.08}}, {"quantity": "reaction energy to the lowest product found", "definition": "The same equation's energy, to the lowest product of a separate search over sites and conformers, which a learned potential proposed and DFT relaxed. No path to that product was calculated. This case's series take this value. Its route or site, before it relaxed: BH₂ goes to the P atom and H to the Si atom. In it Si11 is bonded to H146, P12, Si27 and Si23; P12 is bonded to B145, Si28, Si11 and Si24; B145 is bonded to H147, H148, Si16 and P12; H146 is bonded to Si11.", "eV": {"r²SCAN+rVV10": -1.87, "HSE06-D3(BJ)": -1.86, "rev-vdW-DF2": -1.71, "RPBE": -1.35}, "agreement": "The slab's 3 methods with dispersion agree on the sign, and span 0.16 eV, or 9% of r²SCAN+rVV10's value. RPBE, without dispersion, has the same sign as r²SCAN+rVV10."}], "notes": ["HSE06-D3(BJ)'s values are less sure, since the program warned of the surface before the step, the path's start, the saddle and the path's end (dispersion reference change, gap may close)."], "states": {"about": "All of these are r²SCAN+rVV10's, unless a key names another method. An atom's number is its place in the cell, and a bonded neighbour is any atom within about 1.3 times the sum of the covalent radii, which at a saddle can be a mere contact. Energies count from the surface before the step, with any arriving gas far away. An imaginary wavenumber is from DFT's curvature along a direction that the optimiser's model gave, so its size is a lower limit. Stiff vibrations are the harmonic ones above 1300 cm⁻¹, of the atoms around the reacting bonds alone. Bader's charges are left out where their basins were doubtful, and on a slab with covalent bonds between like atoms, where their signs can mislead. Löwdin's are on another scale, and are too positive by the electrons that their orbitals miss, as their mean shows. Atoms' moments are Hirshfeld's. A slab's gap and edges are those of the whole thin slab at its k-points, surface states and underside included, so they aren't the material's own. Those points omit Γ, so they can overstate even the slab's gap, and serve only to compare states. Where a molecule has no bound empty level, its LUMO is a state of its box. The dipole is the whole cell's, and is positive where its positive end is on top.", "in_order": [{"state": "the surface before the step", "is": "a minimum", "bonded_neighbours_Å": {"Si11": "P12 2.30, Si23 2.36, Si27 2.36", "P12": "Si11 2.30, Si28 2.32, Si24 2.32"}, "loewdin_charges_e": {"Si11": 0.16, "P12": -0.16, "mean of all atoms": 0.04}, "moments_muB": {"cell": 1.0, "Si11": 0.55}, "gap_eV": {"r²SCAN+rVV10": 0.59, "HSE06-D3(BJ)": 0.95}, "band_edges_from_the_vacuum_eV": {"r²SCAN+rVV10": {"highest_filled": -5.33, "lowest_empty": -4.73}, "HSE06-D3(BJ)": {"highest_filled": -5.48, "lowest_empty": -4.53}}, "dipole_e_Å": -0.34}, {"state": "the arriving gas", "is": "a molecule of BH₃", "lengths_Å": {"B145–H146": 1.19}, "stiff_vibrations_per_cm": [2560, 2691, 2692], "bonded_neighbours_Å": {"B145": "H147 1.19, H148 1.19, H146 1.19", "H146": "B145 1.19"}, "loewdin_charges_e": {"B145": 0.02, "H146": 0.06, "mean of all atoms": 0.05}, "homo_lumo_gap_eV": {"r²SCAN+rVV10": 6.27, "HSE06-D3(BJ)": 7.17}}, {"state": "the path's start", "is": "a minimum", "energy_eV": -1.7, "lengths_Å": {"B145–Si11": 2.32, "H146–P12": 2.69, "B145–H146": 1.19}, "stiff_vibrations_per_cm": [1381, 1705, 2548, 2650], "bonded_neighbours_Å": {"Si11": "H148 1.61, P12 2.27, B145 2.32, Si23 2.34, Si27 2.34", "P12": "B145 1.97, Si11 2.27, Si28 2.33, Si24 2.34", "B145": "H146 1.19, H147 1.19, H148 1.41, P12 1.97, Si11 2.32", "H146": "B145 1.19"}, "loewdin_charges_e": {"Si11": 0.41, "P12": 0.14, "B145": -0.38, "H146": 0.09, "mean of all atoms": 0.04}, "moments_muB": {"cell": 1.0, "Si4": 0.16, "Si7": 0.16, "Si15": 0.15}, "gap_eV": {"r²SCAN+rVV10": 0.13, "HSE06-D3(BJ)": 0.23}, "dipole_e_Å": -0.29, "other_bonds_since_the_reactants": "Si11–H148 and P12–B145 formed"}, {"state": "the saddle", "is": "a saddle", "energy_eV": -0.65, "lengths_Å": {"B145–Si11": 2.1, "H146–P12": 2.07, "B145–H146": 1.24}, "angles_deg": {"H146–B145–Si11": 132, "B145–H146–P12": 77}, "imaginary_wavenumber_per_cm": 563, "stiff_vibrations_per_cm": [2289, 2480, 2598], "bonded_neighbours_Å": {"Si11": "B145 2.10, P12 2.21, Si27 2.35, Si23 2.35", "P12": "B145 2.15, Si11 2.21, Si28 2.32, Si24 2.32", "B145": "H147 1.20, H148 1.20, H146 1.24, Si11 2.10, P12 2.15", "H146": "B145 1.24"}, "loewdin_charges_e": {"Si11": 0.36, "P12": 0.21, "B145": -0.62, "H146": 0.17, "mean of all atoms": 0.04}, "moments_muB": {"cell": 1.0, "Si15": 0.19, "Si7": 0.18, "Si4": 0.12}, "gap_eV": {"r²SCAN+rVV10": 0.2, "HSE06-D3(BJ)": 0.33}, "dipole_e_Å": -0.33}, {"state": "the path's end", "is": "a minimum", "energy_eV": -1.16, "lengths_Å": {"B145–Si11": 1.97, "H146–P12": 1.42, "B145–H146": 2.49}, "stiff_vibrations_per_cm": [2336, 2573, 2669], "bonded_neighbours_Å": {"Si11": "B145 1.97, Si23 2.36, Si27 2.36, P12 2.39", "P12": "H146 1.42, Si24 2.34, Si28 2.34, Si11 2.39", "B145": "H148 1.19, H147 1.19, Si11 1.97", "H146": "P12 1.42"}, "loewdin_charges_e": {"Si11": 0.29, "P12": 0.16, "B145": -0.21, "H146": 0.07, "mean of all atoms": 0.04}, "moments_muB": {"cell": 1.0, "Si4": 0.17, "Si7": 0.14, "Si15": 0.14}, "gap_eV": {"r²SCAN+rVV10": 0.12, "HSE06-D3(BJ)": 0.21}, "dipole_e_Å": -0.19}]}, "structures": {"about": "Positions in Å of the reacting groups and the atoms that hold them, with the vacuum along +z. The slab is periodic in its plane, so two bonded atoms may be printed a cell apart. The minima and saddles are r²SCAN+rVV10's.", "the path's start": "Si11 8.60 7.69 14.67; P12 10.87 7.69 14.77; Si23 7.80 5.70 13.72; Si24 11.38 5.65 13.75; Si27 7.80 9.67 13.72; Si28 11.38 9.72 13.75; B145 9.98 7.68 16.53; H146 10.05 8.73 17.11; H147 10.05 6.64 17.10; H148 8.59 7.69 16.28", "the saddle": "Si11 8.55 7.69 14.77; P12 10.75 7.69 14.57; Si23 7.80 5.71 13.74; Si24 11.38 5.62 13.75; Si27 7.80 9.66 13.74; Si28 11.38 9.76 13.74; B145 9.77 7.68 16.48; H146 11.00 7.77 16.62; H147 9.49 6.61 16.95; H148 9.40 8.75 16.90", "the path's end": "Si11 8.46 7.69 14.93; P12 10.84 7.69 14.73; Si23 7.80 5.76 13.73; Si24 11.38 5.65 13.72; Si27 7.80 9.61 13.73; Si28 11.38 9.73 13.72; B145 8.97 7.69 16.83; H146 11.34 7.69 16.06; H147 9.20 6.65 17.38; H148 9.20 8.72 17.38"}, "notes_on_the_results": {"doubts": ["Off the path, the search met a minimum at -2.18 eV in r²SCAN+rVV10, in which bonds have already changed (Si7–B145, Si8–B145 and Si8–H148 formed, and B145–H148 parted). So there may be an easier way, and no value counts from it.", "The program warned of the lowest product in HSE06-D3(BJ) (dispersion reference change)."]}, "run_times": ["relaxations with the learned potential PET-MAD and D3(BJ) (144 atoms): 82 s on 8 vCPUs (AMD EPYC).", "r²SCAN+rVV10 relaxation in our DFT code, with the learned potential PET-MAD choosing the steps, 9 runs (144 to 148 atoms): 195 to 1,568 s each on 16 vCPUs (AMD EPYC, Intel Xeon).", "r²SCAN+rVV10 single point in our DFT code, with a search for lower electronic states, 12 runs (144 to 148 atoms): 94 to 719 s each on 16 vCPUs (AMD EPYC, Intel Xeon).", "search for the step's paths with the learned potential PET-MAD and D3(BJ), 3 runs (148 to 162 atoms): 1,109 to 4,338 s each on 16 vCPUs (AMD EPYC, Intel Xeon).", "r²SCAN+rVV10 relaxation of a molecule in our DFT code, with the learned potential PET-MAD choosing the steps (4 atoms): 18 s on 8 vCPUs (AMD EPYC).", "r²SCAN+rVV10 single point of a molecule in our DFT code, with a search for lower electronic states (4 atoms): 20 s on 8 vCPUs (AMD EPYC).", "r²SCAN+rVV10 search for saddles and their ends in our DFT code, with the learned potential PET-MAD choosing the steps (148 atoms): 4,273 s on 16 vCPUs (AMD EPYC).", "search for the lowest product with the learned potential PET-MAD and D3(BJ) (148 atoms): 364 s on 16 vCPUs (Intel Xeon).", "rev-vdW-DF2 single point in our DFT code, with a search for lower electronic states, 3 runs (144 to 148 atoms): 79 to 253 s each on 16 vCPUs (AMD EPYC, Intel Xeon).", "RPBE single point in our DFT code, with a search for lower electronic states, 3 runs (144 to 148 atoms): 67 to 226 s each on 16 vCPUs (AMD EPYC, Intel Xeon).", "HSE06-D3(BJ) single point in our DFT code, with a search for lower electronic states (148 atoms): 30 s on one H100.", "rev-vdW-DF2 single point of a molecule in our DFT code, with a search for lower electronic states (4 atoms): 9 s on 8 vCPUs (AMD EPYC).", "RPBE single point of a molecule in our DFT code, with a search for lower electronic states (4 atoms): 6 s on 8 vCPUs (AMD EPYC).", "HSE06-D3(BJ) single point of a molecule in our DFT code, with a search for lower electronic states (4 atoms): 12 s on 8 vCPUs (AMD EPYC).", "HSE06-D3(BJ) single point in our DFT code, with a search for lower electronic states, 2 runs (144 to 148 atoms): 19 to 24 s each on one H200.", "rev-vdW-DF2 single points on 3 structures in our DFT code, with a search for lower electronic states (148 atoms): 491 s on 16 vCPUs (AMD EPYC).", "RPBE single points on 3 structures in our DFT code, with a search for lower electronic states (148 atoms): 382 s on 16 vCPUs (AMD EPYC).", "HSE06-D3(BJ) single points on 3 structures in our DFT code, with a search for lower electronic states (148 atoms): 72 s on one H200.", "r²SCAN+rVV10 force constants by finite differences in our DFT code, 5 runs (144 to 148 atoms): 728 to 2,692 s each on 16 vCPUs (AMD EPYC, Intel Xeon).", "r²SCAN+rVV10 force constants by finite differences in our DFT code (4 atoms): 39 s on 8 vCPUs (AMD EPYC)."]}